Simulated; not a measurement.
{"material": "amorphous Al₅₄P₂₄Si₂₂ oxide", "family": "silicate glasses and oxynitrides", "design": {"base": "Al", "second": "Si", "second_percent": 22, "third": "P", "third_percent": 24, "fourth": null, "fourth_percent": 0, "nitrogen": 0}, "nominal_atomic_percent": {"Al": 18.95, "O": 64.91, "P": 8.42, "Si": 7.72}, "method": "One cell of this glass, which learned potentials quenched from the melt and DFT then relaxed. One cell's values scatter about the glass's. Springs kept the hot anions from pairing. So fast a quench leaves more disorder than a real glass has, and the composition may really crystallise or unmix. VASP then calculated the cells in r²SCAN+rVV10 at one k-point, without spin. A cell counts as relaxed if no force is over 0.15 eV/Å. A learned potential proposes how the ions follow a strain or a field, and directions in which it slides are pinned. That can leave one cell's modulus a fifth too high. The moduli are Voigt's averages, an upper bound. Neighbours are counted within 1.32 times the cation's usual distance to its three nearest anions, and their means are over the cations. The mean bond length averages each kind of bond's median. The formation energy is from the elements' crystals and molecules, whose runs had their own cutoff and k-meshes, with no correction. The electrons' responses are plain r²SCAN's. The spectrum is of independent electrons on a finer mesh, with the empty bands raised by HSE06's shift. Tauc's line is fitted where α is 30,000 to 200,000 per cm, and no gap is given where it ends well below the cells' lowest transitions. The index is at 633 nm, from ε∞ in a finite field, with that spectrum's dispersion.", "check_against_measurements": {"summary": "Against measurements on dense films and bulk glasses of oxides and oxynitrides, this method's mean error, and its root-mean-square error in a change, were: density 1% low and 5% (45 cases); Young's modulus 18% low and 21% (29 cases); index 1% high and 3% (34 cases); dielectric constant κ 3% low and 37% (76 cases); Tauc gap 13% low and 23% (31 cases, and 1 with no value). Over amorphous materials of all sorts, they were 1% high and 2% for 50 bond lengths, and 1% high and 13% for 53 coordination numbers. No formation energy or thermal conductivity was compared.", "properties": {"density": {"bar": "met", "least_change_taken_as_resolved": "12%"}, "Young's modulus": {"bar": "missed, with an error in a change of 21% (23% among films), against a bar of 11% and 64% for predicting no change", "least_change_taken_as_resolved": "26%"}, "refractive index": {"bar": "missed, with an error in a change of 4.1% among films, against a bar of 3.5% and 19% for predicting no change", "least_change_taken_as_resolved": "7%"}, "dielectric constant κ": {"bar": "missed, with an error in a change of 37% (45% among films), against a bar of 15% and 90% for predicting no change", "least_change_taken_as_resolved": "45%"}, "Tauc gap": {"bar": "missed, with an error in a change of 23%, against a bar of 9% and 39% for predicting no change", "least_change_taken_as_resolved": "26%"}, "mean bond length": {"bar": "missed, with an error in a change of 2.7% among films, against a bar of 2% and 22% for predicting no change", "least_change_taken_as_resolved": "4%"}, "mean coordination number": {"bar": "missed, with an error in a change of 13% (15% among films), against a bar of 10% and 69% for predicting no change", "least_change_taken_as_resolved": "17%"}}}, "atoms_in_the_cell": {"Al": 18, "O": 63, "P": 8, "Si": 8}, "density_g_per_cm3": 2.416, "youngs_modulus_gpa": 70.181, "mean_coordination": 4.088, "mean_bond_length_angstrom": 1.685, "formation_energy_ev_per_atom": -2.92, "bulk_modulus_gpa": 43.884, "shear_modulus_gpa": 28.449, "failures": [], "structure_from_the_learned_potential": {"cubic_cell_side_angstrom": 11.056, "positions_angstrom": {"Al": [[9.003, 0.636, 8.508], [5.495, 3.188, 6.009], [0.207, 4.86, 5.237], [1.71, 6.93, 1.239], [3.575, 5.743, 6.732], [6.471, 7.419, 5.992], [2.235, 7.708, 8.93], [8.95, 2.143, 0.01], [4.008, 8.645, 5.626], [6.579, 11.028, 10.603], [4.653, 4.128, 8.661], [8.198, 7.247, 10.188], [0.511, 7.407, 6.746], [1.916, 10.282, 0.943], [1.364, 7.795, 4.103], [10.537, 0.198, 6.329], [1.374, 3.804, 8.358], [9.772, 3.398, 6.875]], "O": [[1.934, 9.387, 8.589], [1.079, 10.991, 2.335], [7.568, 8.352, 6.904], [3.331, 9.933, 6.632], [2.907, 8.44, 4.369], [3.502, 4.298, 2.715], [7.564, 10.112, 3.463], [1.883, 6.466, 2.937], [1.334, 2.248, 9.146], [7.155, 3.513, 5.653], [9.468, 10.21, 7.512], [1.527, 0.399, 10.768], [5.798, 0.771, 0.969], [2.103, 6.845, 7.383], [0.375, 0.213, 4.72], [0.143, 9.009, 3.554], [3.806, 7.31, 9.541], [5.089, 10.843, 3.193], [5.933, 8.4, 2.464], [4.497, 2.863, 4.651], [8.558, 8.663, 9.325], [10.593, 0.478, 9.305], [9.896, 1.691, 7.105], [7.304, 6.144, 5.141], [0.975, 9.043, 6.286], [5.644, 0.311, 9.127], [1.72, 8.591, 0.919], [8.075, 4.244, 3.34], [3.853, 1.718, 2.294], [5.689, 2.789, 9.092], [7.76, 1.523, 3.817], [8.899, 4.377, 7.935], [8.187, 0.708, 10.259], [5.235, 1.692, 6.958], [10.029, 7.552, 7.44], [2.938, 6.001, 0.406], [9.727, 11.04, 2.918], [9.587, 6.013, 10.039], [0.427, 6.634, 5.177], [3.645, 10.556, 1.179], [8.982, 11.014, 5.294], [0.534, 4.683, 9.633], [5.192, 7.011, 0.532], [0.751, 7.175, 9.702], [8.375, 2.249, 1.584], [10.729, 2.126, 0.021], [8.378, 3.6, 10.35], [9.533, 4.433, 5.378], [7.77, 7.429, 0.78], [7.297, 5.963, 9.38], [2.969, 4.445, 8.134], [0.436, 4.044, 6.851], [1.174, 0.24, 7.114], [7.5, 1.413, 7.89], [5.968, 3.121, 2.489], [4.782, 5.062, 10.122], [3.006, 5.423, 5.122], [4.715, 7.211, 6.466], [6.268, 9.398, 11.05], [1.075, 4.185, 3.924], [0.266, 6.01, 0.75], [5.058, 4.615, 6.997], [5.695, 8.936, 4.986]], "P": [[0.078, 5.944, 10.305], [6.023, 1.517, 8.261], [4.184, 6.334, 10.668], [4.6, 0.444, 1.84], [1.893, 9.975, 7.161], [0.151, 10.54, 3.421], [8.508, 0.189, 3.914], [0.528, 1.319, 10.078]], "Si": [[2.419, 5.034, 3.684], [7.938, 4.691, 4.902], [6.036, 9.556, 3.536], [4.471, 3.051, 3.087], [8.897, 8.664, 7.749], [7.537, 2.845, 2.749], [8.402, 4.807, 9.357], [6.345, 8.117, 0.925]]}}, "structure_relaxed_by_dft": {"cubic_cell_side_angstrom": 11.055, "positions_angstrom": {"Al": [[9.003, 0.637, 8.504], [5.497, 3.181, 6.004], [0.205, 4.857, 5.235], [1.712, 6.925, 1.242], [3.573, 5.741, 6.729], [6.459, 7.427, 5.998], [2.24, 7.712, 8.938], [8.96, 2.131, 0.006], [4.001, 8.642, 5.635], [6.577, 11.019, 10.602], [4.65, 4.128, 8.661], [8.203, 7.245, 10.193], [0.513, 7.403, 6.748], [1.913, 10.278, 0.939], [1.361, 7.793, 4.105], [10.534, 0.208, 6.328], [1.373, 3.798, 8.355], [9.763, 3.404, 6.873]], "O": [[1.933, 9.384, 8.581], [1.061, 10.974, 2.328], [7.561, 8.363, 6.903], [3.324, 9.939, 6.628], [2.906, 8.434, 4.374], [3.505, 4.303, 2.709], [7.553, 10.119, 3.49], [1.879, 6.468, 2.937], [1.333, 2.247, 9.151], [7.157, 3.511, 5.648], [9.467, 10.213, 7.508], [1.523, 0.39, 10.763], [5.794, 0.757, 0.968], [2.107, 6.847, 7.386], [0.37, 0.203, 4.72], [0.137, 9.004, 3.563], [3.806, 7.321, 9.56], [5.082, 10.841, 3.19], [5.936, 8.401, 2.469], [4.506, 2.854, 4.644], [8.557, 8.661, 9.326], [10.589, 0.486, 9.302], [9.895, 1.7, 7.107], [7.294, 6.151, 5.147], [0.975, 9.038, 6.285], [5.649, 0.309, 9.122], [1.724, 8.584, 0.899], [8.074, 4.26, 3.337], [3.86, 1.719, 2.285], [5.684, 2.787, 9.092], [7.761, 1.527, 3.796], [8.888, 4.4, 7.918], [8.185, 0.695, 10.262], [5.247, 1.687, 6.959], [10.029, 7.554, 7.438], [2.947, 6.004, 0.418], [9.717, 11.027, 2.926], [9.588, 6.01, 10.038], [0.432, 6.631, 5.178], [3.635, 10.559, 1.183], [8.975, 11.045, 5.302], [0.52, 4.68, 9.617], [5.202, 7.001, 0.536], [0.753, 7.162, 9.689], [8.387, 2.269, 1.575], [10.738, 2.118, 0.024], [8.406, 3.58, 10.321], [9.531, 4.431, 5.374], [7.78, 7.418, 0.791], [7.292, 5.961, 9.393], [2.966, 4.449, 8.135], [0.431, 4.047, 6.852], [1.17, 0.239, 7.114], [7.505, 1.426, 7.903], [5.971, 3.125, 2.478], [4.775, 5.069, 10.113], [3.017, 5.425, 5.116], [4.709, 7.209, 6.477], [6.272, 9.388, 11.049], [1.076, 4.18, 3.923], [0.276, 5.999, 0.737], [5.052, 4.604, 6.995], [5.687, 8.93, 4.994]], "P": [[0.079, 5.939, 10.294], [6.029, 1.52, 8.265], [4.189, 6.336, 10.676], [4.597, 0.441, 1.839], [1.887, 9.974, 7.157], [0.143, 10.532, 3.424], [8.5, 0.196, 3.921], [0.532, 1.315, 10.076]], "Si": [[2.42, 5.035, 3.682], [7.935, 4.699, 4.903], [6.026, 9.555, 3.546], [4.474, 3.054, 3.079], [8.895, 8.667, 7.747], [7.542, 2.859, 2.737], [8.402, 4.807, 9.351], [6.351, 8.109, 0.933]]}}, "run_times": ["melt and quench on the learned potential PET-MAD-S 1.6 (with VASP's single points, to correct its pressure), 6 runs (97 to 103 atoms): 3,899 to 9,218 s each on 4 vCPUs (AMD EPYC, Intel Xeon).", "r²SCAN+rVV10 relaxation in VASP, 6 runs (97 to 103 atoms): 270 to 427 s each on 16 vCPUs (AMD EPYC, Intel Xeon).", "r²SCAN response to a field in VASP, 4 runs (102 to 103 atoms): 1,084 to 2,346 s each on 16 vCPUs (AMD EPYC, Intel Xeon).", "r²SCAN response to a field in VASP (again, by damped steps, as the Born charges had missed their sum rule), 3 runs (102 to 103 atoms): 1,582 to 2,778 s each on 16 vCPUs (AMD EPYC).", "r²SCAN+rVV10 force constants in VASP, 4 runs (102 to 103 atoms): 581 to 768 s each on 16 vCPUs (AMD EPYC).", "r²SCAN+rVV10 elastic constants in VASP, 6 runs (97 to 103 atoms): 599 to 1,877 s each on 16 vCPUs (AMD EPYC, Intel Xeon).", "HSE06 levels in VASP, 4 runs (102 to 103 atoms): 97 to 225 s each on 16 vCPUs (AMD EPYC, Intel Xeon).", "r²SCAN optical spectrum in VASP, 4 runs (102 to 103 atoms): 417 to 1,060 s each on 16 vCPUs (AMD EPYC)."]}